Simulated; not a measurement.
{"formula": "BiCu3O4", "space_group": "Pm-3n", "property": "relaxed structure and formation energy", "method": {"name": "r²SCAN+U (U = 3 eV on Cu)", "program": "dft", "known_error": "On oxides, oxysalts and halides of mono- and divalent Cu in our tests, each left out of the fit of its elements' energies, it missed measured formation enthalpies by 0.02 eV per atom on average. Its competing phases and elements may have used any of our builds. Put on one zero, their energies agreed within 0.13 meV per atom in nine of ten, but about one magnetic run in fifty ended in another state."}, "notes": ["A learned potential took the relaxation's first steps, and DFT finished it. No distortion of lower symmetry was looked for, except any that an order of spins or orbitals brings, so the crystal may be unstable against one.", "The values with spin–orbit coupling rest on a further run, with no atom moved and the spins started along c. All the others leave it out. In our tests on four compounds of Pb, formation energies lay 0.12 eV per atom below measured enthalpies on average without the coupling, and 0.03 below with it.", "The hull is built from a list of measured and predicted phases of these elements, in the same method. Most of those were relaxed by a learned potential and then loosely by DFT, which in a few left the potential's cell as it was.", "The energies of the metals with a U, and of O₂, F₂ and Cl₂, each have a shift that is fitted to measured formation enthalpies.", "The states at the Fermi level are averaged over about 0.1 eV.", "The formation energy is relative to rhombohedral Bi, Cu's fitted energy and O₂'s fitted energy.", "Our list of phases has no other structure of this formula, so none was compared.", "r²SCAN+U can choose the wrong magnetic order, or give one to a crystal that really has none."], "caution": "Some of these results are doubtful; see the notes after them.", "values": {"formation_energy_eV_per_atom": -0.819, "energy_above_hull_meV_per_atom": 136, "band_gap_eV": 0.0, "states_at_fermi_level_per_eV_per_atom": 0.23, "unenhanced_sommerfeld_coefficient_mJ_per_K2_per_mol_of_atoms": 0.54, "density_g_per_cm3": 8.27, "volume_Å3_per_atom": 11.64, "magnetic_order": "ferromagnetic", "kind_of_order_is_decided_in_this_method": false, "net_moment_μB_per_formula_unit": 2.0, "formation_energy_with_spin_orbit_eV_per_atom": -0.757, "band_gap_with_spin_orbit_eV": 0.0, "states_at_fermi_level_with_spin_orbit_per_eV_per_atom": 0.23, "dimensions_of_bonding": 3, "is_polar": false, "nearest_neighbours_Å": {"Cu–O": 2.02, "Bi–O": 2.47}, "neighbours": {"Bi": "8 O at 2.47 Å [BiO₈ cube]", "Cu": "4 O at 2.02 Å and 2 Cu at 2.86 Å [CuO₄ square]", "O": "3 Cu at 2.02 Å and 2 Bi at 2.47 Å"}, "shortest_distances_of_other_pairs_Å": {"Bi–Cu": 3.19}, "lowest_mixture_of_other_formulas": [{"formula": "Bi2CuO4", "space_group": "P4/ncc", "share_of_atoms": 0.438, "formation_energy_eV_per_atom": -1.241, "structure_is_from": "the Materials Project"}, {"formula": "CuO", "space_group": "C2/c", "share_of_atoms": 0.375, "formation_energy_eV_per_atom": -0.813, "structure_is_from": "the Materials Project"}, {"formula": "Cu2O", "space_group": "Pn-3m", "share_of_atoms": 0.188, "formation_energy_eV_per_atom": -0.575, "structure_is_from": "the Materials Project"}], "energy_above_that_mixture_meV_per_atom": 136}, "structure": {"cell": {"a": 5.711}, "sites": [["Bi", "2a", 0, 0, 0], ["Cu", "6c", 0.25, 0, 0.5], ["O", "8e", 0.25, 0.25, 0.25]], "relaxed_in": "r²SCAN+U (U = 3 eV on Cu)", "before_relaxation": {"source": "a calculated one from the Alexandria database", "space_group": "Pm-3n", "cell": {"a": 5.744}, "sites": [["Bi", "2a", 0, 0, 0], ["Cu", "6c", 0.25, 0, 0.5], ["O", "8e", 0.25, 0.25, 0.25]]}}, "notes_on_the_results": {"notes": ["Through its 8 O, Bi shares edges with 12 Cu, and corners with 8 Bi. Through its 4 O, Cu shares edges with 4 Bi, and corners with 8 Cu (Cu–O–Cu 120°).", "The magnetic order is undecided, since the lowest states are too close to rank with confidence.", "Occupations of the d shells' natural orbitals, out of 1 for each spin, with U = 3 eV on Cu: Cu, majority 1.00 × 3, 0.99, 0.97 and minority 1.00, 0.99 × 2, 0.96, 0.61.", "The electrons with a U may settle in several states, and this is the lowest that a search found in this cell.", "Its electrons could fill whole bands, but these overlap the next by at least 1.08 eV.", "The crystal comes out as a metal with its U, which suits insulators: a U favours moments, and an order of charges or orbitals that would open a gap can be missed."]}, "run_times": {"relaxation_and_ground_state": ["The learned potential PET-MAD, first guess at the structure, which DFT may not use (16 atoms): 15 s on 4 vCPUs (AMD EPYC).", "r²SCAN+U single point, 12 runs (16 atoms): from 8 s (128 k-points, light settings) to 34 s (128 k-points, spin-polarised, light settings) on 4 vCPUs (AMD EPYC), summing to 3.5 min.", "r²SCAN+U single point, 7 runs (spin-polarised): from 12 s (32 atoms, 4×4×4 k-mesh, light settings) to 57 s (32 atoms, 250 k-points) on 16 vCPUs, summing to 2.8 min.", "r²SCAN+U search for the lowest filling of the orbitals, 2 runs (16 atoms, 3×3×3 k-mesh, spin-polarised, light settings): 8 to 11 s each on 4 vCPUs (AMD EPYC).", "r²SCAN+U relaxation, 3 runs (spin-polarised): from 13 s (16 atoms, 256 k-points, 5 steps) to 82 s (32 atoms, 175 k-points, 6 steps) on 16 vCPUs (AMD EPYC), summing to 2.2 min.", "r²SCAN+U single point with band energies, 3 runs (16 atoms, 500 k-points, spin-polarised): from 9 s (bands at 2 k-points) to 16 s (bands at 55 k-points) on 16 vCPUs (AMD EPYC), summing to 40 s.", "r²SCAN+U single point with density of states (16 atoms, 5×5×5 k-mesh, 10×10×10 k-mesh for the density of states, spin-polarised): 9 s on 16 vCPUs (AMD EPYC).", "r²SCAN+U+SOC single point with density of states (16 atoms, 5×5×5 k-mesh, 10×10×10 k-mesh for the density of states): 53 s on 16 vCPUs (AMD EPYC).", "Together these used 2.1 vCPU-hours."]}}